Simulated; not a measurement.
{"formula": "Fe2Zn3", "space_group": "I4/mmm", "property": "plasma frequency and Fermi velocity", "method": {"name": "r²SCAN", "program": "The DFT code and BoltzTraP2 26.3.1", "known_error": "In our tests on 28 metals, its plasma frequencies missed the measured ones by 13% in the median and were mostly too high, most of all in the magnets Fe and FeSn, at 1.7 and 2.6 times the measured."}, "notes": ["BoltzTraP2 interpolated the bands from 273 irreducible k-points. The sums over the Fermi surface are at 300 K, without spin–orbit coupling. The plasma frequency is Drude's, unscreened. All electrons are taken to have one mean free path λ, which isn't calculated. Correlations that make electrons heavier are left out.", "These are the figures of the magnetic order that is given, and can change much with that order.", "The remaining notes are on the crystal's structure and ground state.", "r²SCAN puts the magnetic metals Cr, Fe and Co too low in energy beside many of their compounds, so one that has been made can seem unstable, most of all where that element is among its competing phases.", "r²SCAN can give a metal moments that are too large, or that the real one lacks, and can choose the wrong order."], "caution": "The crystal's structure or ground state is in some doubt; see the notes after the results.", "values": {"plasma_frequency_eV": 6.28, "rms_fermi_velocity_1e5_m_per_s": 7.03, "resistivity_times_mean_free_path_1e-16_ohm_m2": 10.5, "lowest_plasma_frequency_eV": 6.24, "highest_plasma_frequency_eV": 6.36, "resistivity_times_mean_free_path_along_best_axis_1e-16_ohm_m2": 9.76, "resistivity_times_mean_free_path_along_worst_axis_1e-16_ohm_m2": 12.4, "spin_polarisation_of_current_percent": 60}, "structure": {"cell": {"a": 2.567, "c": 19.494}, "sites": [["Fe", "4e", 0, 0, 0.4008], ["Zn", "2a", 0, 0, 0], ["Zn", "4e", 0, 0, 0.197]], "relaxed_in": "r²SCAN", "starting_structure": "a calculated one from the Alexandria database"}, "ground_state": {"method": "r²SCAN", "program": "dft", "energy_above_hull_meV_per_atom": 16, "magnetic_order": "ferromagnetic"}, "notes_on_the_results": {"notes": ["The plasma frequency is 6.24 eV in the ab plane and 6.36 along c, with a root mean square of 6.28.", "The resistivity times λ is 9.76 × 10⁻¹⁶ Ω m² in the ab plane and 12.4 along c, with a harmonic mean of 10.5.", "The mean plasma frequency is 5.61 eV for the majority spin and 2.82 eV for the minority spin, which add in squares. In these sums the two spins have 0.14 and 0.25 states per eV and atom, with root-mean-square velocities of 10.4 and 3.96 × 10⁵ m/s. With one relaxation time, the current's spin polarisation is 60%, in favour of the majority spin.", "The remaining notes are on the crystal's structure and ground state.", "Learned potentials relaxed some other structures of this formula and put them higher, and DFT didn't calculate them, so one may still be lower."]}, "run_times": {"this_property": ["r²SCAN single point with band energies (5 atoms, 1,600 k-points, bands at 132 k-points, spin-polarised): 21 s on 4 vCPUs (AMD EPYC).", "r²SCAN single point with band energies, 2 runs (5 atoms, 1,600 k-points, spin-polarised): 11 s (bands at 273 k-points) and 16 s (bands at 320 k-points) on 16 vCPUs (AMD EPYC).", "BoltzTraP2, band interpolation and Boltzmann transport, 2 runs (5 atoms, 11 bands): 19 s (132 irreducible k-points) and 23 s (273 irreducible k-points) on 4 vCPUs (Intel Xeon).", "Together these used 11 vCPU-minutes."]}}